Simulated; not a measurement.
{"formula": "Nb3C2", "space_group": "P-3m1", "property": "optical response and colour of a metal", "method": {"name": "r²SCAN", "program": "dft", "known_error": "In our tests on 21 metals, its reflectance near 633 nm missed the measured one by 4 percentage points in the median, but by 19 to 28 in copper, TiN and AuAl₂, and in an earlier test by 38 in VN."}, "notes": ["The spectrum is that of independent particles, without local fields or spin–orbit coupling. The free electrons' damping isn't calculated, but taken as 0.1 eV. The transitions between bands are smeared by 0.1 eV, and their lifetimes, which would smooth peaks and dips, are left out.", "A reflectance is a flat surface's at normal incidence, and the colour is that of its mirror reflection in daylight. They and ε are means over polarisations. The film is free-standing and has that mean ε, and the sunlight is AM1.5G. The sphere is far smaller than the wavelength, and a value for a range is a mean over photon energy.", "The lowest plasmon is taken as the first energy at which ε₁ rises through zero with an ε₂ under 2, or under 5 if that zero is sharp. The strongest peak of energy loss can lie far higher. Over 8 eV ε₁ often grazes zero, so the plasmon can be many eV wide, and another zero could have counted. Its energy hasn't been tested against measurement."], "caution": "The crystal's structure or ground state is in some doubt; see the notes after the results.", "values": {"unscreened_plasma_energy_of_free_electrons_eV": 2.61, "least_unscreened_plasma_energy_over_polarisations_eV": 1.3, "polarisation_of_plasmon_and_onset": "across c", "lowest_plasmon_eV": 22.42, "interband_onset_eV": null, "reflectance_percent": {"450 nm": 51, "550 nm": 57, "633 nm": 58, "650 nm": 58}, "permittivity_at_633_nm": {"ε1": 0.59, "ε2": 27}, "interband_ε2": {"0.5 eV": 75, "0.75 eV": 49, "1 eV": 37, "1.25 eV": 34, "1.5 eV": 34, "2 eV": 26, "3 eV": 15, "5 eV": 12}, "colour_CIELAB": {"L*": 80, "a*": -1, "b*": 5, "C*": 5}, "sunlight_absorbed_by_an_opaque_piece_percent": 42, "daylight_through_a_10_nm_film_percent": 18, "width_of_hyperbolic_range_eV": 0.0, "absorption_of_a_small_sphere_in_water_um2_per_um3": {"400 to 700 nm": 13, "700 to 1350 nm": 3.9}, "mean_interband_ε2_from_800_to_2500_nm": 44}, "structure": {"cell": {"a": 3.147, "c": 30.295}, "sites": [["Nb", "2c", 0, 0, 0.1228], ["Nb", "2c", 0, 0, 0.2883], ["Nb", "2d", "1/3", "2/3", 0.042], ["Nb", "2d", "1/3", "2/3", 0.2059], ["Nb", "2d", "1/3", "2/3", 0.4584], ["Nb", "2d", "1/3", "2/3", 0.6239], ["C", "2c", 0, 0, 0.4193], ["C", "2d", "1/3", "2/3", 0.3322], ["C", "2d", "1/3", "2/3", 0.7549], ["C", "2d", "1/3", "2/3", 0.9169]], "relaxed_in": "r²SCAN", "starting_structure": "a guess, made by putting other elements into another crystal's structure, and relaxing or resizing it with learned potentials"}, "ground_state": {"method": "r²SCAN", "program": "dft", "energy_above_hull_meV_per_atom": 37, "magnetic_order": "none"}, "notes_on_the_results": {"notes": ["The free electrons' plasma energy is 2.61 eV (3.1 across c and 1.3 along c). The plasmon is given for light polarised across c, where the crystal conducts best. That polarisation's ε₁ first rises through zero at 0.46 eV, but with an ε₂ of 80 that is too damped to count as a plasmon. The lowest zero that is sharp, or has little loss, is the plasmon at 22.42 eV.", "For light polarised across c, the ε₂ of the transitions between bands is already over 1 at 0.3 eV, the lowest energy that is looked at, so no onset is given. A clear window, in which it stays under 1 just above the plasmon, is looked for only where the plasmon lies under 5 eV.", "At 633 nm, by axis, ε is 4.5 + 24i across c and −7.3 + 33i along c. Depending on the polarisation, it reflects 54% across c and 65% along c, a contrast of 11 points.", "The absorption of a small sphere of it in water has no strong, clear peak between 0.5 and 5 eV, but rises to 41 μm² per μm³ by 5 eV. The sphere's plasmon needs ε₁ near −3.5 and a small ε₂.", "From 4.64 eV to 5.47 eV, ε₁ is negative for one polarisation and positive for another, and that is the widest of several such stretches. But to count as hyperbolic it has to be larger in size than ε₂ in both, and no such range is 0.05 eV wide. Within that stretch it comes nearest at 4.84 eV, where ε is −1.1 + 12i across c and 1.8 + 13i along c.", "The remaining notes are on the crystal's structure and ground state.", "Another structure of this formula, one from Alexandria in space group Fddd, lies 16 meV per atom below the crystal."]}, "run_times": {"this_property": ["r²SCAN single point with independent-particle optics (20 atoms, 392 k-points, 239 bands, k·p interpolation between the k-points): 78 s on 16 vCPUs (AMD EPYC)."]}}